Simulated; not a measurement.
{"formula": "ScGaTe3", "space_group": "Pnma", "property": "band gap under pressure", "method": {"name": "r²SCAN+rVV10, from cells of slightly less and more volume with the shape and atoms relaxed, at 0 K", "program": "dft", "known_error": "In our tests of r²SCAN on nine mostly stiff crystals without moments, the gap's dE/d ln V was on average 1.0 eV from the measured one and its dE/dP 7 meV per GPa, though a soft crystal's error per GPa can be many times that."}, "notes": ["The slopes leave out spin–orbit coupling, which can change them.", "The remaining notes are on the crystal's structure and ground state.", "Without spin–orbit coupling, a narrow gap in r²SCAN+rVV10 of a compound of Sb, Te, Hg or Tl can be too wide as well as too narrow.", "With spin–orbit coupling a gap in r²SCAN+rVV10 is usually too narrow, so it needn't be nearer the real one than the gap without."], "caution": "Some of these results are doubtful; see the notes after them.", "structure": {"cell": {"a": 11.172, "b": 4.126, "c": 13.683}, "sites": [["Sc", "4c", 0.1053, 0.25, 0.1196], ["Ga", "4c", 0.2724, 0.25, 0.7938], ["Te", "4c", 0.0811, 0.25, 0.9031], ["Te", "4c", 0.0866, 0.25, 0.3337], ["Te", "4c", 0.2138, 0.25, 0.6093]], "relaxed_in": "r²SCAN+rVV10", "starting_structure": "a guess, made by putting other elements into another crystal's structure, and relaxing or resizing it with learned potentials"}, "values": {"gap_slope_with_pressure_meV_per_GPa": null, "gap_slope_with_log_volume_eV": null, "least_direct_gap_slope_with_log_volume_eV": null, "hydrostatic_bulk_modulus_GPa": 26.2}, "ground_state": {"method": "r²SCAN+rVV10", "program": "dft", "energy_above_hull_meV_per_atom": 0, "band_gap_eV": 0.89, "band_gap_with_spin_orbit_eV": 0.66, "magnetic_order": "none"}, "notes_on_the_results": {"notes": ["With 2% less and more volume (steps of 0.02 in ln V), and the shape and atoms relaxed, the pressure changes by +0.55 and −0.50 GPa, which is a bulk modulus of 26.2 GPa. Each 1% of volume changes a by 0.37%, b by 0.22% and c by 0.42%.", "The r²SCAN+rVV10 gap changes by −39 meV when squeezed and by −5 meV when stretched. Those make no single slope. The squeezed side alone gives a dE/d ln V of 1.94 eV and the stretched side −0.23, and neither counts as a result.", "The least direct gap changes by −39 meV when squeezed and by −5 meV when stretched. Those make no single slope. The squeezed side alone gives a dE/d ln V of 1.94 eV and the stretched side −0.23, and neither counts as a result.", "The remaining notes are on the crystal's structure and ground state.", "The ground state's band edges weren't searched for again with spin–orbit coupling, so its gap with that may be too wide."]}, "run_times": {"this_property": ["r²SCAN+rVV10 relaxation in a fixed cell, 6 runs (20 atoms, 72 k-points): from 27 s (3 steps) to 42 s (6 steps) on 16 vCPUs (AMD EPYC), summing to 3.4 min.", "r²SCAN+rVV10 single point with band energies, 3 runs (20 atoms, 40 k-points, bands at 24 k-points): 11 to 18 s each on 16 vCPUs (AMD EPYC), summing to 43 s.", "Together these used 66 vCPU-minutes."]}}